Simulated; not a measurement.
{"formula": "Ba2PtSn2", "space_group": "C2/m", "property": "optical response and colour of a metal", "method": {"name": "r²SCAN", "program": "dft", "known_error": "In our tests on 21 metals, its reflectance near 633 nm missed the measured one by 4 percentage points in the median, but by 19 to 28 in copper, TiN and AuAl₂, and in an earlier test by 38 in VN."}, "notes": ["The spectrum is that of independent particles, without local fields or spin–orbit coupling. The free electrons' damping isn't calculated, but taken as 0.1 eV. The transitions between bands are smeared by 0.1 eV, and their lifetimes, which would smooth peaks and dips, are left out.", "A reflectance is a flat surface's at normal incidence, and the colour is that of its mirror reflection in daylight. They and ε are means over polarisations. The film is free-standing and has that mean ε, and the sunlight is AM1.5G. The sphere is far smaller than the wavelength, and a value for a range is a mean over photon energy. The dip is the lowest clear local minimum from 390 to 750 nm, and its place is only rough.", "The lowest plasmon is taken as the first energy at which ε₁ rises through zero with an ε₂ under 2, or under 5 if that zero is sharp. The strongest peak of energy loss can lie far higher. Over 8 eV ε₁ often grazes zero, so the plasmon can be many eV wide, and another zero could have counted. Its energy hasn't been tested against measurement."], "values": {"unscreened_plasma_energy_of_free_electrons_eV": 2.7, "least_unscreened_plasma_energy_over_polarisations_eV": 1.46, "polarisation_of_plasmon_and_onset": "in the direction in which the crystal conducts best", "lowest_plasmon_eV": 10.63, "interband_onset_eV": null, "reflectance_percent": {"450 nm": 44, "550 nm": 40, "633 nm": 40, "650 nm": 40}, "permittivity_at_633_nm": {"ε1": 3.5, "ε2": 11}, "dip_in_reflectance": {"wavelength_nm": 610, "reflectance_percent": 39}, "interband_ε2": {"0.5 eV": 30, "0.75 eV": 21, "1 eV": 16, "1.25 eV": 14, "1.5 eV": 14, "2 eV": 11, "3 eV": 9.1, "5 eV": 6.0}, "colour_CIELAB": {"L*": 70, "a*": 0, "b*": -3, "C*": 3}, "sunlight_absorbed_by_an_opaque_piece_percent": 54, "daylight_through_a_10_nm_film_percent": 36, "width_of_hyperbolic_range_eV": 0.0, "absorption_of_a_small_sphere_in_water_um2_per_um3": {"400 to 700 nm": 19, "700 to 1350 nm": 8.1}, "mean_interband_ε2_from_800_to_2500_nm": 18}, "structure": {"cell": {"a": 12.371, "b": 4.812, "c": 12.018, "beta": 114.91}, "sites": [["Ba", "4i", 0.0152, 0, 0.1634], ["Ba", "4i", 0.1883, 0, 0.6123], ["Pt", "4i", 0.3054, 0, 0.1666], ["Sn", "4i", 0.2986, 0, 0.9367], ["Sn", "4i", 0.4892, 0, 0.6196]], "relaxed_in": "r²SCAN", "starting_structure": "a calculated one from the Alexandria database"}, "ground_state": {"method": "r²SCAN", "program": "dft", "energy_above_hull_meV_per_atom": 88, "magnetic_order": "none"}, "notes_on_the_results": {"notes": ["The free electrons' plasma energy is 2.70 eV (3.3 along b, 2.9 nearly perpendicular to the ab plane and 1.5 at 7° from a). The plasmon is given for light polarised in the direction in which the crystal conducts best. That polarisation's ε₁ first rises through zero at 1.86 eV, but with an ε₂ of 11 that is too damped to count as a plasmon. The lowest zero that is sharp, or has little loss, is the plasmon at 10.63 eV.", "For light polarised in the direction in which the crystal conducts best, the ε₂ of the transitions between bands is already over 1 at 0.3 eV, the lowest energy that is looked at, so no onset is given. A clear window, in which it stays under 1 just above the plasmon, is looked for only where the plasmon lies under 5 eV.", "At 633 nm, depending on the polarisation, the reflectance runs from 35 to 43%, a contrast of 8 points.", "The absorption of a small sphere of it in water has no strong, clear peak between 0.5 and 5 eV, but rises to 75 μm² per μm³ by 5 eV. The sphere's plasmon needs ε₁ near −3.5 and a small ε₂.", "From 2.59 eV to 4.73 eV, ε₁ is negative for one polarisation and positive for another, and that is the widest of several such stretches. But to count as hyperbolic it has to be larger in size than ε₂ in both, and no such range is 0.05 eV wide. Within that stretch it comes nearest at 4.44 eV, where ε is −2.1 + 6.3i perpendicular to the ab plane and 2.1 + 7.6i along a."]}, "run_times": {"this_property": ["r²SCAN single point with independent-particle optics (10 atoms, 200 k-points, 100-point k-mesh for the optics, 184 bands, k·p interpolation between the k-points): 72 s on 16 vCPUs (Intel Xeon)."]}}